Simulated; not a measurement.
{"formula": "LiFeP2O7", "space_group": "C2", "property": "orbital make-up of the electronic states", "method": {"name": "r²SCAN+U (U = 2.5 eV on Fe), with Löwdin's projections of the states", "program": "our DFT code", "known_error": "In our tests on eleven compounds of Cr to Ni, VASP's U, which acts on other orbitals than our DFT code's, gave the d states 1 to 9 points more of the valence edge, in one made the lowest empty state another band's, and moved the d states' centre up by up to 0.4 eV and the anion's p down by up to 0.6 in the five where those were compared, while another choice of orbitals often changes a share by 10 to 60% of itself."}, "notes": ["Our DFT code projects the states on free atoms' orbitals, made orthogonal by Löwdin's method, and our own script averages over energy, so counts and shares are approximate.", "A shell's centre is the mean energy of the middle 80% of its filled states, over all its element's atoms, and its marks are the means around their 10% and 90% points. Its count includes its share of the bonds, so a formally empty shell has one too.", "What a shell has below the lowest energy that is counted, as in the 2s bands of N, O and F, is left out, so its count can be short.", "Energies are from the valence-band top, and states are counted down to −12 eV. A shell may have gaps between its marks, so its centre is a mean and needn't be a level. Weight in a distant band can pull a mark far out, and the centre too.", "The U lowers the filled states of the shell that it acts on and raises the empty ones, so these figures depend on its size.", "The shares of the highest filled and the lowest empty state are means over any states that are degenerate with them. Those within 0.3 eV can differ, since a flatter band nearby can outweigh that state.", "The rest of the states lies in shells that aren't named, such as most elements' outer s, or in no orbital, as between the atoms. Most metals' empty p shells aren't projected on, so their neighbours' counts and shares take in part of that weight.", "The remaining notes are on the crystal's structure and ground state.", "In our tests on oxides, the gap in r²SCAN with a U missed measured ones by 0.5 eV on average, and was about as often too wide as too narrow.", "r²SCAN+U can choose the wrong magnetic order, or give one to a crystal that really has none."], "structure": {"cell": {"a": 6.523, "b": 8.125, "c": 4.511, "beta": 103.65}, "sites": [["Li", "2a", 0, 0, 0], ["Fe", "2a", 0, 0.3753, 0], ["P", "4c", 0.2084, 0.7101, 0.4102], ["O", "2b", 0, 0.7753, 0.5], ["O", "4c", 0.1275, 0.1937, 0.2885], ["O", "4c", 0.1701, 0.5449, 0.2536], ["O", "4c", 0.2492, 0.8467, 0.1991]], "relaxed_in": "r²SCAN+U (U = 2.5 eV on Fe)", "starting_structure": "a calculated one from the Materials Project"}, "values": {"filled_shells": {"Fe 3d": {"electrons_per_atom": 5.6, "centre_eV": -5.66, "lower_mark_eV": -7.6, "upper_mark_eV": -1.8}, "P 3p": {"electrons_per_atom": 1.1, "centre_eV": -5.44, "lower_mark_eV": -9.1, "upper_mark_eV": -2.4}, "O 2p": {"electrons_per_atom": 5.1, "centre_eV": -2.95, "lower_mark_eV": -7.0, "upper_mark_eV": -0.5}}, "shares_within_0.3_eV_of_the_valence_band_top_percent": {"O 2p": 93, "Fe 3d": 5, "the rest": 2}, "shares_within_0.3_eV_of_the_conduction_band_bottom_percent": {"Fe 3d": 90, "O 2p": 8, "P 3p": 1, "the rest": 1}, "shares_of_the_highest_filled_state_percent": {"O 2p": 94, "Fe 3d": 4, "the rest": 1}, "shares_of_the_lowest_empty_state_percent": {"Fe 3d": 92, "O 2p": 6, "P 3p": 1, "the rest": 1}}, "ground_state": {"method": "r²SCAN+U", "program": "our DFT code", "energy_above_hull_meV_per_atom": 0, "magnetic_order": "antiferromagnetic"}, "run_times": {"this_property": ["Our DFT code, r²SCAN+U single point with density of states (22 atoms, 75 k-points, 847-point k-mesh for the density of states, spin-polarised): 2.4 min on 16 vCPUs (Intel Xeon)."]}}